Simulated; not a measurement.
{"formula": "Ru(HF2)F3", "space_group": "C2/c", "property": "orbital make-up of the electronic states", "method": {"name": "r²SCAN+rVV10, with Löwdin's projections of the states", "program": "our DFT code", "known_error": "In our tests on 61 crystals, our DFT code and VASP agreed within 0.05 eV on a centre and 1 point on a share nine times in ten, but another choice of orbitals often changes a share by 10 to 60% of itself, and typically moves a centre by 0.1 eV, or by 0.3 for an early metal's d and 0.7 for a metal's p."}, "notes": ["Our DFT code projects the states on free atoms' orbitals, made orthogonal by Löwdin's method, and our own script averages over energy, so counts and shares are approximate.", "A shell's centre is the mean energy of the middle 80% of its filled states, over all its element's atoms, and its marks are the means around their 10% and 90% points. Its count includes its share of the bonds, so a formally empty shell has one too.", "What a shell has below the lowest energy that is counted, as in the 2s bands of N, O and F, is left out, so its count can be short.", "Energies are from the valence-band top, and states are counted down to −12 eV. A shell may have gaps between its marks, so its centre is a mean and needn't be a level. Weight in a distant band can pull a mark far out, and the centre too.", "The shares of the highest filled and the lowest empty state are means over any states that are degenerate with them. Those within 0.3 eV can differ, since a flatter band nearby can outweigh that state.", "The rest of the states lies in shells that aren't named, such as most elements' outer s, or in no orbital, as between the atoms. Most metals' empty p shells aren't projected on, so their neighbours' counts and shares take in part of that weight.", "The remaining notes are on the crystal's structure and ground state.", "Without a U, the gap in r²SCAN+rVV10 of a compound with moments on an open d shell can be several times too narrow.", "r²SCAN+rVV10 can choose the wrong magnetic order, or give one to a crystal that really has none."], "caution": "The crystal's structure or ground state is in some doubt; see the notes after the results.", "values": {"filled_shells": {"Ru 4d": {"electrons_per_atom": 5.6, "centre_eV": -3.31, "lower_mark_eV": -6.9, "upper_mark_eV": -0.2}, "H 1s": {"electrons_per_atom": 0.3, "centre_eV": -8.52, "lower_mark_eV": -8.8, "upper_mark_eV": -6.5}, "F 2p": {"electrons_per_atom": 5.5, "centre_eV": -4.45, "lower_mark_eV": -7.0, "upper_mark_eV": -2.6}}, "shares_within_0.3_eV_of_the_valence_band_top_percent": {"Ru 4d": 79, "F 2p": 19, "the rest": 2}, "shares_within_0.3_eV_of_the_conduction_band_bottom_percent": {"Ru 4d": 71, "F 2p": 27, "the rest": 2}, "shares_of_the_highest_filled_state_percent": {"Ru 4d": 78, "F 2p": 21, "H 1s": 1, "the rest": 1}, "shares_of_the_lowest_empty_state_percent": {"Ru 4d": 71, "F 2p": 27, "the rest": 2}}, "structure": {"cell": {"a": 9.107, "b": 5.659, "c": 7.218, "beta": 118.06}, "sites": [["Ru", "4a", 0, 0, 0], ["H", "4e", 0, 0.3307, 0.25], ["F", "4e", 0, 0.8533, 0.25], ["F", "8f", 0.0544, 0.3136, 0.4273], ["F", "8f", 0.2223, 0.0685, 0.1568]], "relaxed_in": "r²SCAN+rVV10", "starting_structure": "a calculated one from the Alexandria database"}, "ground_state": {"method": "r²SCAN+rVV10", "program": "our DFT code", "energy_above_hull_meV_per_atom": 17, "magnetic_order": "antiferromagnetic"}, "notes_on_the_results": {"notes": ["The remaining notes are on the crystal's structure and ground state.", "The ground state leaves out spin–orbit coupling, which is strong on Ru, and can change or remove the moments, and with them the order and any gap."]}, "run_times": {"this_property": ["Our DFT code, r²SCAN+rVV10 single point with density of states (28 atoms, 60 k-points, 560-point k-mesh for the density of states, spin-polarised): 1.8 min on 16 vCPUs (Intel Xeon)."]}}